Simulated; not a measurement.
{"formula": "NbRhGe", "space_group": "F-43m", "property": "point defect", "of": {"defect": "Al on Ge's site"}, "method": {"name": "HSE06 supercell at one k-point, with the atoms held where r²SCAN left them after a search in PBEsol, and corrected for its size", "program": "VASP 6.6.1, with our DFT code for the band gap and the permittivities, and pydefect 0.10.1 for the correction"}, "notes": ["Charges from +1 to −1 were calculated, in a supercell of 48 atoms whose images lie 10.3 Å apart. There, at one mean-value k-point, away from Γ, VASP relaxed eight defect structures with PBEsol, and then, with r²SCAN, the best at each charge that the defect held. A relaxation stops, often at its first step in the second functional, once it is predicted to gain under 4 meV more in the first or 8 meV in the second, and that gain is counted. One that runs out of steps may have up to 50 meV left. The size correction (after Kumagai and Oba) uses a static permittivity of 29.", "Only the nearest neighbours are listed, so longer bonds may be left out.", "The remaining notes are on the crystal's structure and ground state.", "In an intermetallic compound, boride, carbide or silicide of a transition metal, the gap in r²SCAN can be too wide as well as too narrow."], "caution": "Some of these results are doubtful; see the notes after them.", "structure": {"cell": {"a": 5.94}, "sites": [["Nb", "4a", 0, 0, 0], ["Rh", "4c", 0.25, 0.25, 0.25], ["Ge", "4b", 0.5, 0.5, 0.5]], "relaxed_in": "r²SCAN", "starting_structure": "a guess, made by putting other elements into a known structure and scaling its cell"}, "values": {"host_band_gap_eV": 1.34, "stable_charges": [0, -1], "transition_levels": [{"charges": "0/-1", "above_valence_band_eV": null, "below_conduction_band_eV": null}]}, "ground_state": {"method": "r²SCAN", "program": "our DFT code", "energy_above_hull_meV_per_atom": 7, "magnetic_order": "none"}, "notes_on_the_results": {"notes": ["VASP then ran HSE06 on two of the defect's structures and on the perfect cell, with the atoms held. Those are the states that were stable in r²SCAN or might become so, and the hybrid hasn't tested any other charge. The valence-band top is the perfect cell's highest level, moved by r²SCAN's step from its k-point to the true top, and the gap of 1.3 eV is HSE06's by our DFT code.", "A carrier is widely spread in the hybrid. In so small a cell its exchange with itself and the size correction then make its level too deep, so that isn't settled. In our tests such acceptors came out 0.15 to 0.35 eV deeper than measured.", "As the Fermi level rises through the gap, the defect's charge goes from 0 to −1. (0/−1) isn't settled, and came out 0.23 eV above the valence-band top and 1.11 eV below the conduction-band bottom. No positive state was found to be stable in the gap.", "Counting from the valence-band top, the study from r²SCAN's energies, in the same gap, has (0/−1) shallow, under 0.01 eV from the valence-band top by a hydrogen-like model.", "At a charge of −1, it has 4 Rh at 2.58 Å and 6 Nb at 2.96 Å, where Ge had 4 Rh at 2.57 Å and 6 Nb at 2.97 Å. At a charge of 0, with one unpaired electron and 42% of the atoms' spin on five Nb, it has 4 Rh at 2.58 Å and 6 Nb at 2.97 Å, where Ge had 4 Rh at 2.57 Å and 6 Nb at 2.97 Å.", "At a charge of 0 a carrier has a wide orbital, which in so small a cell gains up to 0.16 eV too much by exchange with itself, so it may be bound that much less.", "The remaining notes are on the crystal's structure and ground state.", "The crystal lies 7 meV per atom above another structure of this formula, one from the Materials Project in space group Pnma."], "on_the_method": {"known_error": "Only two deep acceptors' levels were checked, which were 0.06 and 0.13 eV deeper than measured."}}, "run_times": {"this_property": ["Our DFT code, r²SCAN single point (3 atoms, 6×6×6 k-mesh): 5 s on 4 vCPUs (Intel Xeon).", "Our DFT code, HSE06 single point with band energies (3 atoms, 7×7×7 k-mesh, bands at 3 k-points): 23 s on 16 vCPUs (Intel Xeon).", "Our DFT code, r²SCAN single point with band energies (3 atoms, 7×7×7 k-mesh, bands at 4 k-points): 6 s on 4 vCPUs (Intel Xeon).", "Our DFT code, r²SCAN DFPT Γ-point phonons, permittivity and Born charges with their ground state (3 atoms, 432 k-points, 1,024-point k-mesh for the density and further k-points of its own for the field's response): 32 s on 4 vCPUs (Intel Xeon).", "pydefect, finite-size charge corrections, 8 runs: 2 to 3 s each on 4 vCPUs (AMD EPYC), summing to 17 s.", "Its runs, timed or not, include those on the perfect crystal, and the semilocal search for the defect's structures."]}}